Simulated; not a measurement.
{"formula": "ScAuGa5", "space_group": "P4/mmm", "property": "Bader charges", "method": {"name": "r²SCAN, with Bader's analysis of the density", "program": "our DFT code", "known_error": "In our tests on over 100 crystals, our DFT code's and VASP's mean charges of an element differed by 0.01 e in the median, and by about 0.3 e at most, in perchlorates, where our DFT code's match a calculation with all the electrons."}, "notes": ["Sites are numbered by element in the order of the structure's list, and are given only where an element's atoms differ by 0.05 e or more.", "A Bader charge is not an oxidation state: in a salt it's usually smaller, and in an alloy it also counts how the atoms share the space.", "Our own script averages the atoms' charges, and gives any maximum of the density on a bond between two like atoms of a non-metal or metalloid to those atoms.", "Electrons between the atoms, as in an electride, count as an atom's unless the density has a maximum there.", "The values leave out spin–orbit coupling."], "structure": {"cell": {"a": 4.345, "c": 6.699}, "sites": [["Sc", "1a", 0, 0, 0], ["Au", "1b", 0, 0, 0.5], ["Ga", "1c", 0.5, 0.5, 0], ["Ga", "4i", 0, 0.5, 0.2786]], "relaxed_in": "r²SCAN", "starting_structure": "a calculated one from the Alexandria database"}, "values": {"mean_charges_e": {"Sc": 1.44, "Au": -1.15, "Ga": -0.06}, "charges_of_unlike_sites_e": {"Ga1": -0.31, "Ga2": 0.01}, "mean_basin_volumes_Å3": {"Sc": 11.5, "Au": 23.3, "Ga": 18.3}}, "ground_state": {"method": "r²SCAN", "program": "our DFT code", "energy_above_hull_meV_per_atom": 94, "magnetic_order": "none"}, "run_times": {"this_property": ["Our DFT code, r²SCAN single point with Bader charges (7 atoms, 640 k-points): 13 s on 4 vCPUs (AMD EPYC)."]}}